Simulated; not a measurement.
{"formula": "Mg2ZnO3", "space_group": "P-3m1", "property": "point defect", "of": {"defect": "Mg vacancy"}, "method": {"name": "HSE06 supercell at one k-point, with the atoms held where r²SCAN left them after a search in PBEsol, and corrected for its size", "program": "VASP 6.6.1, with our DFT code for the band gap and the permittivities, and pydefect 0.10.1 for the correction", "known_error": "This sort of defect wasn't checked systematically, but donors' levels deeper than 0.1 eV were 0.3 eV from measured ones on average, and anion vacancies' 0.5 eV; it binds localised holes less deeply than our study in r²SCAN, by up to 2 eV in the widest gaps."}, "notes": ["Charges from +2 to −2 were calculated, in a supercell of 96 atoms whose images lie 10.4 Å apart. There, at one mean-value k-point, away from Γ, VASP relaxed 30 defect structures with PBEsol, and then, with r²SCAN, the best at each charge that the defect held. A relaxation stops, often at its first step in the second functional, once it is predicted to gain under 4 meV more in the first or 8 meV in the second, and that gain is counted. One that runs out of steps may have up to 50 meV left. The size correction (after Kumagai and Oba) uses a static permittivity of 12.3 to 14.2 by axis.", "At a charge of 0 or above, the vacancy's holes can bond the anions around it in many ways. So further starting structures brought those anions together, or moved one towards the empty site. The most promising new structures, if any, were also relaxed in r²SCAN, and count where it finds them clearly lower. A still lower one isn't ruled out.", "Only the nearest neighbours are listed, so longer bonds may be left out.", "The remaining notes are on the crystal's structure and ground state.", "The gap in r²SCAN is typically 20 to 30% too narrow, by our tests."], "caution": "Some of these results are doubtful; see the notes after them.", "structure": {"cell": {"a": 2.991, "c": 7.307}, "sites": [["Mg", "2d", "1/3", "2/3", 0.3341], ["Zn", "1a", 0, 0, 0], ["O", "1b", 0, 0, 0.5], ["O", "2d", "1/3", "2/3", 0.8283]], "relaxed_in": "r²SCAN", "starting_structure": "a calculated one from the Materials Project"}, "values": {"host_band_gap_eV": 4.97, "stable_charges": [2, -2], "further_charges_may_be_stable": true, "transition_levels": [{"charges": "+2/-2", "above_valence_band_eV": 0.63, "below_conduction_band_eV": 4.33}]}, "ground_state": {"method": "r²SCAN", "program": "our DFT code", "energy_above_hull_meV_per_atom": 34, "magnetic_order": "none"}, "notes_on_the_results": {"notes": ["VASP then ran HSE06 on four of the defect's structures and on the perfect cell, with the atoms held. Those are the states that were stable in r²SCAN or might become so, and the hybrid hasn't tested any other charge. The valence-band top is the perfect cell's highest level, moved by r²SCAN's step from its k-point to the true top, and the gap of 5.0 eV is HSE06's by our DFT code.", "As the Fermi level rises through the gap, the defect's charge goes from +2 to −2. (+2/−2) lies 0.63 eV above the valence-band top and 4.33 eV below the conduction-band bottom. It takes more than one electron at once (negative U), and there the charge +1 lies at most 1.89 eV higher (as −2 with free holes), 0 lies 0.45 eV higher and −1 lies 0.01 eV higher.", "Counting from the valence-band top, the study from r²SCAN's energies, in the same gap, has (+2/−1) unsettled at 0.44 eV; (−1/−2) at 1.29 eV. That study's energy at a charge of −1 isn't plain r²SCAN's, whose self-interaction tends to spread a carrier. The trapped hole's energy is taken from its orbital, as calculated in the same structure without that carrier. Not all of that study's levels are settled.", "At a charge of −2, its 6 nearest O (at first 2.10 Å away) move about 0.15 Å outwards. At a charge of +2, one O atom nearby moves 1.8 Å, into the empty site, and then has 2 O at 1.50 Å.", "At a charge of +2, HSE06 leaves a force of 1.4 eV/Å, net of any in the perfect cell, on an atom, so that state might gain up to some tenths of an eV by relaxing. With self-interaction taken out, the study in r²SCAN traps a hole 1.29 eV from the valence-band top, at a charge of −1. Methods can differ by half an eV or more on such a carrier, even on one structure.", "HSE06 often makes so wide a gap too narrow, by a few tenths of an eV or, in the widest, by over 2 eV, so levels may lie further from one edge or both than is given, and one just inside the true gap may be missed.", "The remaining notes are on the crystal's structure and ground state.", "Learned potentials relaxed some other structures of this formula and put them higher, and DFT didn't calculate them, so one may still be lower."]}, "run_times": {"this_property": ["Our DFT code, r²SCAN single point (6 atoms, 243 k-points): 3 s on 4 vCPUs (AMD EPYC 9R45).", "Our DFT code, HSE06 single point with band energies (6 atoms, 147 k-points, bands at 3 k-points): 15 s on 16 vCPUs (AMD EPYC).", "Our DFT code, r²SCAN single point with band energies (6 atoms, 400 k-points, bands at 4 k-points): 3 s on 4 vCPUs (AMD EPYC 9R45).", "Our DFT code, r²SCAN DFPT Γ-point phonons, permittivity and Born charges with their ground state (6 atoms, 243 k-points, further k-points of its own for the field's response): 12 s on 4 vCPUs (AMD EPYC 9R45).", "pydefect, finite-size charge corrections, 30 runs: 2 to 4 s each on 4 vCPUs, summing to 69 s.", "Its runs, timed or not, include those on the perfect crystal, and the semilocal search for the defect's structures."]}}